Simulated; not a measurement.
{"subject": "A step of wet etching: the Sn–O bond of Sn(CH₃)(OH)₂–OSn(OH)₂CH₃, attacked in water by H₃PO₄, with 3 further water molecules", "context": "The cluster is a free molecule that stands for one site of a tin-oxo resist, with no lattice to hold it. A metal starts with at most four neighbours here, fewer than it has in many solids, and so may react far more easily than its film. Its levels include its uptake of water, which is taken to be fast, so they aren't like for like with a nonmetal's. It can take up only the case's own few waters, which it shares with any second metal, so it may still have too few. The etchant is met in hot phosphoric acid. Clusters and etchants are crossed systematically, so this needn't be a workable etch, and one step's rate isn't a film's etch rate.", "cluster_smiles": "[CH3][Sn]([OH])([OH])[O:2][Sn:1]([CH3])([OH])[OH]", "etchant_smiles": "[OH:3]P(O)(O)=O", "numbered_atoms": "1 is the centre, 2 leaves it, and 3 or an atom like it attacks. Protons on N, O, S and halogens are free to move, so the names are of the starting forms.", "total_charge": 0, "method": {"search": "A learned potential (OrbMol-v2), with a correction for the solvent that we fitted to DFT, searched at random for the complexes, intermediates and saddles, with protons passing directly or by way of the other molecules. It kept only paths on which the named etchant breaks the named bond, though a water may bind the centre too, and which leave the cluster's other bonds whole. So an attack by another of the molecules, on another bond or on a capping group may be faster. It also left out structures with a further bridge to a metal, which can be much lower. Most of that search ran on a quicker network that we taught to copy the potential, which then refined the lowest. A second search tried more of the waters on each metal, and other ways of sharing them and their protons, at the minima and saddles of the likelier paths, and a third did so again at those that then seemed to decide the barrier. DFT converged those that seemed clearly lower, and ωB97M-V chose among them. B3LYP-D4 binds each of a metal's ligands about 10 kJ/mol more weakly than ωB97M-V. That, and its liking for H₃O⁺, were then allowed for in choosing those forms, the paths and the side wells. All structures are closed shells, so no path by way of radicals, or of the solid's own electrons and holes, was searched.", "structures_and_vibrations": "B3LYP-D4 in PySCF, in a C-PCM continuum of water with SMD's radii (but at least 2 Å for metals), then converged the lowest candidates, followed each saddle downhill to both its ends by relaxations in short steps, and gave the vibrations, by differences of its forces. Its basis is def2-SVP on H to F, and def2-TZVP on heavier atoms without the main groups' f functions, with diffuse functions on N, chalcogens and halogens. Every structure, vibration and energy here is from DFT or beyond. ", "energies": "Final energies are single points by PySCF, in the def2-TZVPD basis with density fitting, in SMD's continuum of water at 25 °C, with SMD18's radii for Br and I and at least 2 Å for each metal. Elements past Kr have def2's scalar-relativistic core potentials, and there is no other relativity, no spin–orbit coupling and no counterpoise correction. The second continuum is C-PCM, with 1.2 times the van der Waals radii (1.32 Å for H, and at least 2.4 Å for metals) and no surface tensions. The values in a vacuum are on the same structures. There most ions with two or more negative charges don't bind their last electrons, which only the basis holds in. CCSD(T) is a composite estimate of its basis limit in a vacuum, with ωB97M-V's solvation energy added: Hartree–Fock in quadruple zeta, MP2's correlation extrapolated from triple and quadruple zeta (both by PySCF), and Psi4's DLPNO-CCSD(T) less its local MP2 in triple zeta, with its normal cut-offs, but for a tight one on pairs and looser ones on triples. The bases are jun-cc-pV(n+d)Z for H, B to F and Al to Cl, cc-pwCVnZ for the d block, and aug-cc-pwCVnZ less its highest diffuse shell for the heavier p block, with core potentials from Cu on. The d block's outer cores and the heavier p block's d shells are correlated, and other cores are frozen. On 14 small reactions of ours, the local approximation was 0.014 eV (0.6% of their mean size) from canonical CCSD(T) on average, and at most 0.04 eV (3%), and bound every complex a little too weakly.", "charges_and_bond_orders": "Charges, Wiberg's bond orders (both in intrinsic atomic orbitals) and frontier levels are ωB97M-V's in SMD. Atoms are numbered by their lines in that point's own structure, and angles are in degrees.", "free_energies": "A free energy adds to each method's energy the zero-point and thermal terms of a rigid rotor and harmonic oscillator, with Grimme's free-rotor entropy for soft modes, at 1 mol/L. Each state is the lowest arrangement that was found for it, with no symmetry number or entropy of conformers, so values are for one bond. Changes of conformer and of hydrogen bonds, the moves of protons away from an intermediate's centre or within the reactants' and products' complexes, and a metal's uptake of water are all taken to be fast.", "barriers_and_rates": "The barrier is the largest rise in free energy along the path, from the separate reactants, their complex, or any intermediate that is reached before that rise's top. B3LYP-D4, with estimated thermal terms, judges which minima off the path are so reached. But where such a minimum seemed deep enough to raise the barrier, and its way in lay within about 30 kJ/mol of that top, ωB97M-V at 25 °C settles it for all methods. Every method's barrier is along the path that is lowest by ωB97M-V, which needn't be its own lowest. Rates are Eyring's, with no tunnelling or recrossing. The continuum is that of pure water at 25 °C at every temperature, which is a rough stand-in for a hot or concentrated bath, and its own entropy is counted in the energy. Bringing molecules together costs a gas's entropy here, so a barrier from the separate reactants probably grows too fast with temperature, by roughly 15 kJ/mol in 100 K, and these rates give no reliable activation energy."}, "known_errors": "These calculations missed their check against measurements, in every method. On 31 measured rates of molecules in water, ωB97M-V's barriers are 13 kJ/mol (17%) off on average, which is over a hundredfold in rate. It orders 49 of 53 clearly different pairs of molecules' rates rightly, but its differences are about as far off as the measured ones are large. Against 19 etch rates of Si, Ge and their compounds, each taken as one site's barrier, it's 27 kJ/mol (30%) off, and orders only 16 of 21 clear pairs rightly, so it doesn't predict selectivities. Its 22 activation energies are 30 kJ/mol (51%) too low on average. No molecule tested an oxidation, fluoride's attack on Si, or any bond of Si or Ge but Si–O, and nothing tested HfO₂, ZrO₂, a low-k film or any III–V compound but AlN. For metals, ωB97M-V's barriers are 15 kJ/mol (29%) too low on average for eight exchanges on dissolved Al and Ga. Against nine etch rates of metals' oxides they are 44 (54%) too low, and order only 8 of 14 clear pairs rightly. In our own tests, three new searches in place of the one, with an earlier and less thorough way of following them up, moved 102 barriers by 4 kJ/mol (6%) on average, 13 of them by over 10, and by at most 26. Converging and vibrating the structures again in a triple-zeta basis on every atom moved 21 smaller cases' barriers by 1.2 kJ/mol (1.4%) on average, and by at most 4. The forces leave out the grid's response. Adding it, on a finer grid, moved 34 structures' free energies by 0.3 kJ/mol on average (0.4% of a typical barrier), and by at most 3.", "separate_reactants": {"about": "The zero of every level is the cluster alone at 1 mol/L, and the etchant together with its waters at 1 mol/L, each in the continuum. Its metal has taken up no more water there, so the other levels include any that it then binds.", "cluster": {"centre": "Sn6", "centre's_charge": 1.85, "centre's_neighbours": [{"atoms": "Sn6–O5", "group": "O(Sn), which leaves", "length_ang": 2.002, "bond_order": 0.67, "charge": -1.05, "hydrogen_bonds_accepted": 0}, {"atoms": "Sn6–C7", "group": "CH₃", "length_ang": 2.119, "bond_order": 0.88, "charge": -0.85, "angle_from_the_leaving_atom": 118}, {"atoms": "Sn6–O8", "group": "OH", "length_ang": 2.014, "bond_order": 0.66, "charge": -0.97, "hydrogen_bonds_accepted": 0, "angle_from_the_leaving_atom": 102}, {"atoms": "Sn6–O9", "group": "OH", "length_ang": 2.014, "bond_order": 0.66, "charge": -0.97, "hydrogen_bonds_accepted": 0, "angle_from_the_leaving_atom": 102}], "highest_filled_eV": -10.614, "lowest_empty_eV": 0.125}, "etchant_with_its_waters": {"molecules": "H₃PO₄ + 3 H₂O", "highest_filled_eV": -11.023, "imaginary_modes_counted_as_real_per_cm": ["14i"]}}, "mechanism": "binding first: the metal takes a new group, beside its waters or in place of one, and the bond breaks afterwards", "lowest_path_found": [{"point": "the reactants' complex", "molecules": "Sn₂C₂H₁₅O₇⁺ + H₂PO₄⁻ + H₂O", "free_energy_at_25_C_kJ_per_mol": {"ωB97M-V": -42.5, "PBE0-D3(BJ)": -44.1, "r²SCAN-D4": -56.0, "LC-ωPBE-D3(BJ)": -45.8, "ωB97M-V in C-PCM": -48.0}, "energy_without_thermal_terms_by_ωB97M-V_kJ_per_mol": -122.4, "centre": "Sn6", "centre's_charge": 1.85, "centre's_neighbours": [{"atoms": "Sn6–O5", "group": "O(Sn), which leaves", "length_ang": 1.992, "bond_order": 0.67, "charge": -1.03, "hydrogen_bonds_accepted": 0}, {"atoms": "Sn6–C7", "group": "CH₃", "length_ang": 2.124, "bond_order": 0.85, "charge": -0.86, "angle_from_the_leaving_atom": 122}, {"atoms": "Sn6–O8", "group": "OH", "length_ang": 2.1, "bond_order": 0.5, "charge": -0.9, "hydrogen_bonds_accepted": 1, "angle_from_the_leaving_atom": 94}, {"atoms": "Sn6–O9", "group": "OH", "length_ang": 2.028, "bond_order": 0.59, "charge": -0.88, "hydrogen_bonds_accepted": 1, "angle_from_the_leaving_atom": 111}, {"atoms": "Sn6–O16", "group": "OH₂", "length_ang": 2.319, "bond_order": 0.27, "charge": -0.74, "hydrogen_bonds_accepted": 0, "angle_from_the_leaving_atom": 82}]}, {"point": "saddle 1", "what": "Between the two ends of its descents, Sn6–O14 forms.", "unstable_mode_per_cm": "35i", "that_mode_mostly_changes": ["Sn6–O14"], "free_energy_at_25_C_kJ_per_mol": {"ωB97M-V": -21.2, "PBE0-D3(BJ)": -10.7, "r²SCAN-D4": -30.3, "LC-ωPBE-D3(BJ)": -17.7, "ωB97M-V in C-PCM": -27.6}, "energy_without_thermal_terms_by_ωB97M-V_kJ_per_mol": -96.8, "centre": "Sn6", "centre's_charge": 1.84, "centre's_neighbours": [{"atoms": "Sn6–O5", "group": "OH(Sn), which leaves", "length_ang": 2.139, "bond_order": 0.42, "charge": -0.85, "hydrogen_bonds_accepted": 0}, {"atoms": "Sn6–C7", "group": "CH₃", "length_ang": 2.119, "bond_order": 0.87, "charge": -0.84, "angle_from_the_leaving_atom": 103}, {"atoms": "Sn6–O8", "group": "OH", "length_ang": 1.998, "bond_order": 0.66, "charge": -0.89, "hydrogen_bonds_accepted": 1, "angle_from_the_leaving_atom": 92}, {"atoms": "Sn6–O9", "group": "OH", "length_ang": 2.022, "bond_order": 0.61, "charge": -0.88, "hydrogen_bonds_accepted": 1, "angle_from_the_leaving_atom": 89}, {"atoms": "Sn6–O14", "group": "O(P)", "length_ang": 3.04, "bond_order": 0.06, "charge": -1.08, "hydrogen_bonds_accepted": 1, "angle_from_the_leaving_atom": 58}, {"atoms": "Sn6–O16", "group": "OH₂", "length_ang": 2.393, "bond_order": 0.23, "charge": -0.72, "hydrogen_bonds_accepted": 0, "angle_from_the_leaving_atom": 171}]}, {"point": "intermediate 1", "what": "an intermediate with the bond whole, and a new group other than water on the metal", "molecules": "Sn₂C₂H₁₉PO₁₂", "free_energy_at_25_C_kJ_per_mol": {"ωB97M-V": -50.9, "PBE0-D3(BJ)": -38.1, "r²SCAN-D4": -63.3, "LC-ωPBE-D3(BJ)": -49.9, "ωB97M-V in C-PCM": -50.7}, "energy_without_thermal_terms_by_ωB97M-V_kJ_per_mol": -137.1, "centre": "Sn6", "centre's_charge": 1.83, "centre's_neighbours": [{"atoms": "Sn6–O5", "group": "OH(Sn), which leaves", "length_ang": 2.148, "bond_order": 0.41, "charge": -0.84, "hydrogen_bonds_accepted": 0}, {"atoms": "Sn6–C7", "group": "CH₃", "length_ang": 2.133, "bond_order": 0.83, "charge": -0.86, "angle_from_the_leaving_atom": 170}, {"atoms": "Sn6–O8", "group": "OH", "length_ang": 2.042, "bond_order": 0.6, "charge": -0.97, "hydrogen_bonds_accepted": 0, "angle_from_the_leaving_atom": 86}, {"atoms": "Sn6–O10", "group": "O(P)", "length_ang": 2.098, "bond_order": 0.47, "charge": -1.03, "hydrogen_bonds_accepted": 0, "angle_from_the_leaving_atom": 86}, {"atoms": "Sn6–O15", "group": "OH₂", "length_ang": 2.299, "bond_order": 0.28, "charge": -0.73, "hydrogen_bonds_accepted": 0, "angle_from_the_leaving_atom": 85}, {"atoms": "Sn6–O16", "group": "OH₂", "length_ang": 2.251, "bond_order": 0.31, "charge": -0.74, "hydrogen_bonds_accepted": 0, "angle_from_the_leaving_atom": 78}]}, {"point": "held point 1", "what": "No lower saddle was found for this part, in which Sn6–O5 breaks. In its place this is the structure relaxed with O5–Sn6 held apart, from which DFT falls to the bonded side when it's let go.", "force_left_on_that_bond_eV_per_ang": 0.1, "free_energy_at_25_C_kJ_per_mol": {"ωB97M-V": -24.7, "PBE0-D3(BJ)": -25.9, "r²SCAN-D4": -32.4, "LC-ωPBE-D3(BJ)": -28.1, "ωB97M-V in C-PCM": -33.5}, "energy_without_thermal_terms_by_ωB97M-V_kJ_per_mol": -95.9, "centre": "Sn6", "centre's_charge": 1.85, "centre's_neighbours": [{"atoms": "Sn6–O5", "group": "OH(Sn), which leaves", "length_ang": 3.647, "bond_order": 0, "charge": -0.88, "hydrogen_bonds_accepted": 1}, {"atoms": "Sn6–C7", "group": "CH₃", "length_ang": 2.126, "bond_order": 0.85, "charge": -0.86, "angle_from_the_leaving_atom": 69}, {"atoms": "Sn6–O8", "group": "OH", "length_ang": 2.0, "bond_order": 0.68, "charge": -0.93, "hydrogen_bonds_accepted": 0, "angle_from_the_leaving_atom": 164}, {"atoms": "Sn6–O9", "group": "OH", "length_ang": 2.055, "bond_order": 0.56, "charge": -0.92, "hydrogen_bonds_accepted": 1, "angle_from_the_leaving_atom": 85}, {"atoms": "Sn6–O13", "group": "O(P)", "length_ang": 2.052, "bond_order": 0.49, "charge": -0.99, "hydrogen_bonds_accepted": 0, "angle_from_the_leaving_atom": 59}, {"atoms": "Sn6–O15", "group": "OH₂", "length_ang": 2.358, "bond_order": 0.26, "charge": -0.75, "hydrogen_bonds_accepted": 0, "angle_from_the_leaving_atom": 89}]}, {"point": "the products' complex", "molecules": "SnCH₁₁PO₈ + SnCH₈O₄", "free_energy_at_25_C_kJ_per_mol": {"ωB97M-V": -43.2, "PBE0-D3(BJ)": -32.6, "r²SCAN-D4": -53.4, "LC-ωPBE-D3(BJ)": -40.6, "ωB97M-V in C-PCM": -58.2}, "energy_without_thermal_terms_by_ωB97M-V_kJ_per_mol": -123.4, "centre": "Sn6", "centre's_charge": 1.84, "centre's_neighbours": [{"atoms": "Sn6–O5", "group": "OH(Sn), which leaves", "length_ang": 4.177, "bond_order": 0, "charge": -0.88, "hydrogen_bonds_accepted": 1}, {"atoms": "Sn6–C7", "group": "CH₃", "length_ang": 2.131, "bond_order": 0.84, "charge": -0.86}, {"atoms": "Sn6–O8", "group": "OH₂", "length_ang": 2.357, "bond_order": 0.25, "charge": -0.74, "hydrogen_bonds_accepted": 0}, {"atoms": "Sn6–O9", "group": "OH", "length_ang": 2.07, "bond_order": 0.52, "charge": -0.87, "hydrogen_bonds_accepted": 2}, {"atoms": "Sn6–O13", "group": "O(P)", "length_ang": 2.057, "bond_order": 0.49, "charge": -0.99, "hydrogen_bonds_accepted": 0}, {"atoms": "Sn6–O15", "group": "OH₂", "length_ang": 2.481, "bond_order": 0.2, "charge": -0.74, "hydrogen_bonds_accepted": 0}, {"atoms": "Sn6–O16", "group": "OH", "length_ang": 2.045, "bond_order": 0.59, "charge": -0.97, "hydrogen_bonds_accepted": 0}]}], "barrier": {"at_25_C_kJ_per_mol": {"ωB97M-V": 26.2, "PBE0-D3(BJ)": 33.4, "r²SCAN-D4": 30.9, "LC-ωPBE-D3(BJ)": 28.1, "ωB97M-V in C-PCM": 20.4}, "range_over_the_methods_kJ_per_mol": 13.0, "that_range_as_percent_of_ωB97M-V's_barrier": 50, "by_ωB97M-V_it_runs": "from intermediate 1 to held point 1", "its_parts_by_ωB97M-V_kJ_per_mol": {"energy_in_a_vacuum": -95.9, "the_continuum": 137.1, "zero_point_energy": -10.1, "thermal_enthalpy": 2.2, "minus_T_times_entropy": -7.0}, "the_same_rise_by_the_structures'_B3LYP-D4_kJ_per_mol": 21.3}, "rates": [{"celsius": 25, "barrier_by_ωB97M-V_kJ_per_mol": 26.2, "log10_of_the_rate_per_second_with_1_mol_per_L_of_etchant": {"ωB97M-V": 8.2, "PBE0-D3(BJ)": 6.9, "r²SCAN-D4": 7.4, "LC-ωPBE-D3(BJ)": 7.9, "ωB97M-V in C-PCM": 9.2}}, {"celsius": 80, "barrier_by_ωB97M-V_kJ_per_mol": 25.9, "log10_of_the_rate_per_second_with_1_mol_per_L_of_etchant": {"ωB97M-V": 9.0, "PBE0-D3(BJ)": 8.0, "r²SCAN-D4": 8.3, "LC-ωPBE-D3(BJ)": 8.8, "ωB97M-V in C-PCM": 10.0}}, {"celsius": 160, "barrier_by_ωB97M-V_kJ_per_mol": 25.7, "log10_of_the_rate_per_second_with_1_mol_per_L_of_etchant": {"ωB97M-V": 9.9, "PBE0-D3(BJ)": 9.2, "r²SCAN-D4": 9.3, "LC-ωPBE-D3(BJ)": 9.8, "ωB97M-V in C-PCM": 10.7}}], "another_path": {"mechanism": "binding first: the metal takes a new group, beside its waters or in place of one, and the bond breaks afterwards", "points": ["the reactants' complex", {"point": "saddle 2", "what": "Between the two ends of its descents, Sn6–O14 forms.", "unstable_mode_per_cm": "50i", "that_mode_mostly_changes": ["Sn6–O14"], "free_energy_at_25_C_kJ_per_mol": {"ωB97M-V": -16.3, "PBE0-D3(BJ)": -19.9, "r²SCAN-D4": -26.7, "LC-ωPBE-D3(BJ)": -17.6, "ωB97M-V in C-PCM": -20.6}, "energy_without_thermal_terms_by_ωB97M-V_kJ_per_mol": -99.6, "centre": "Sn6", "centre's_charge": 1.84, "centre's_neighbours": [{"atoms": "Sn6–O5", "group": "O(Sn), which leaves", "length_ang": 2.01, "bond_order": 0.63, "charge": -0.99, "hydrogen_bonds_accepted": 1}, {"atoms": "Sn6–C7", "group": "CH₃", "length_ang": 2.118, "bond_order": 0.88, "charge": -0.85, "angle_from_the_leaving_atom": 114}, {"atoms": "Sn6–O8", "group": "OH", "length_ang": 2.014, "bond_order": 0.64, "charge": -0.9, "hydrogen_bonds_accepted": 1, "angle_from_the_leaving_atom": 107}, {"atoms": "Sn6–O9", "group": "OH", "length_ang": 2.019, "bond_order": 0.64, "charge": -0.9, "hydrogen_bonds_accepted": 1, "angle_from_the_leaving_atom": 101}, {"atoms": "Sn6–O14", "group": "O(P)", "length_ang": 3.127, "bond_order": 0.06, "charge": -1.08, "hydrogen_bonds_accepted": 1, "angle_from_the_leaving_atom": 78}]}, {"point": "intermediate 2", "what": "an intermediate with the bond whole, and a new group other than water on the metal", "molecules": "Sn₂C₂H₁₅PO₁₀ + 2 H₂O", "free_energy_at_25_C_kJ_per_mol": {"ωB97M-V": -46.7, "PBE0-D3(BJ)": -48.6, "r²SCAN-D4": -57.9, "LC-ωPBE-D3(BJ)": -49.4, "ωB97M-V in C-PCM": -47.9}, "energy_without_thermal_terms_by_ωB97M-V_kJ_per_mol": -133.4, "centre": "Sn6", "centre's_charge": 1.84, "centre's_neighbours": [{"atoms": "Sn6–O5", "group": "O(Sn), which leaves", "length_ang": 1.995, "bond_order": 0.65, "charge": -0.99, "hydrogen_bonds_accepted": 1}, {"atoms": "Sn6–C7", "group": "CH₃", "length_ang": 2.121, "bond_order": 0.87, "charge": -0.84, "angle_from_the_leaving_atom": 126}, {"atoms": "Sn6–O9", "group": "OH", "length_ang": 2.08, "bond_order": 0.53, "charge": -0.9, "hydrogen_bonds_accepted": 1, "angle_from_the_leaving_atom": 91}, {"atoms": "Sn6–O12", "group": "O(P)", "length_ang": 2.028, "bond_order": 0.56, "charge": -1.01, "hydrogen_bonds_accepted": 0, "angle_from_the_leaving_atom": 110}, {"atoms": "Sn6–O15", "group": "OH₂", "length_ang": 2.391, "bond_order": 0.24, "charge": -0.76, "hydrogen_bonds_accepted": 0, "angle_from_the_leaving_atom": 82}]}, {"point": "saddle 3", "what": "Between the two ends of its descents, H26 moves from O10 to O16 and H36 moves from O16 to O5.", "unstable_mode_per_cm": "545i", "that_mode_mostly_changes": ["O5–H36", "O16–H36"], "free_energy_at_25_C_kJ_per_mol": {"ωB97M-V": -27.6, "PBE0-D3(BJ)": -33.4, "r²SCAN-D4": -46.1, "LC-ωPBE-D3(BJ)": -35.6, "ωB97M-V in C-PCM": -22.7}, "energy_without_thermal_terms_by_ωB97M-V_kJ_per_mol": -96.6, "centre": "Sn6", "centre's_charge": 1.85, "centre's_neighbours": [{"atoms": "Sn6–O5", "group": "O(Sn), which leaves", "length_ang": 2.024, "bond_order": 0.58, "charge": -0.93, "hydrogen_bonds_accepted": 1}, {"atoms": "Sn6–C7", "group": "CH₃", "length_ang": 2.121, "bond_order": 0.86, "charge": -0.85, "angle_from_the_leaving_atom": 121}, {"atoms": "Sn6–O8", "group": "OH", "length_ang": 2.01, "bond_order": 0.64, "charge": -0.88, "hydrogen_bonds_accepted": 1, "angle_from_the_leaving_atom": 109}, {"atoms": "Sn6–O9", "group": "OH₂", "length_ang": 2.311, "bond_order": 0.28, "charge": -0.75, "hydrogen_bonds_accepted": 0, "angle_from_the_leaving_atom": 86}, {"atoms": "Sn6–O14", "group": "O(P)", "length_ang": 2.084, "bond_order": 0.48, "charge": -1.02, "hydrogen_bonds_accepted": 0, "angle_from_the_leaving_atom": 94}], "other_changing_bonds": [{"atoms": "O5–H36", "length_ang": 1.256, "bond_order": 0.37}, {"atoms": "O10–H26", "length_ang": 1.421, "bond_order": 0.25}, {"atoms": "O16–H26", "length_ang": 1.064, "bond_order": 0.58}, {"atoms": "O16–H36", "length_ang": 1.163, "bond_order": 0.46}]}, "intermediate 1", "held point 1", "the products' complex"], "barrier_at_25_C_kJ_per_mol": {"ωB97M-V": 26.2, "PBE0-D3(BJ)": 24.3, "r²SCAN-D4": 30.9, "LC-ωPBE-D3(BJ)": 28.2, "ωB97M-V in C-PCM": 27.4}}, "other_minima": [{"point": "intermediate 3", "what": "an intermediate with the bond whole, and a new group other than water on the metal", "molecules": "Sn₂C₂H₁₅PO₁₀ + 2 H₂O", "free_energy_at_25_C_kJ_per_mol": {"ωB97M-V": -59.0, "PBE0-D3(BJ)": -54.1, "r²SCAN-D4": -70.5, "LC-ωPBE-D3(BJ)": -58.2, "ωB97M-V in C-PCM": -67.2}, "energy_without_thermal_terms_by_ωB97M-V_kJ_per_mol": -140.4, "centre": "Sn6", "centre's_charge": 1.83, "centre's_neighbours": [{"atoms": "Sn6–O5", "group": "OH(Sn), which leaves", "length_ang": 2.185, "bond_order": 0.38, "charge": -0.85, "hydrogen_bonds_accepted": 0}, {"atoms": "Sn6–C7", "group": "CH₃", "length_ang": 2.128, "bond_order": 0.84, "charge": -0.85, "angle_from_the_leaving_atom": 95}, {"atoms": "Sn6–O8", "group": "OH", "length_ang": 2.047, "bond_order": 0.57, "charge": -0.89, "hydrogen_bonds_accepted": 1, "angle_from_the_leaving_atom": 88}, {"atoms": "Sn6–O9", "group": "OH₂", "length_ang": 2.25, "bond_order": 0.33, "charge": -0.73, "hydrogen_bonds_accepted": 0, "angle_from_the_leaving_atom": 170}, {"atoms": "Sn6–O10", "group": "O(P)", "length_ang": 2.12, "bond_order": 0.44, "charge": -0.99, "hydrogen_bonds_accepted": 1, "angle_from_the_leaving_atom": 88}, {"atoms": "Sn6–O14", "group": "O(P)", "length_ang": 2.304, "bond_order": 0.3, "charge": -1.03, "hydrogen_bonds_accepted": 1, "angle_from_the_leaving_atom": 87}]}], "ways_into_side_wells": [{"from": "intermediate 2", "to": "an intermediate with the bond whole, and a new group other than water on the metal", "point": "saddle 4", "what": "Between the two ends of its descents, Sn6–O10 forms.", "unstable_mode_per_cm": "86i", "that_mode_mostly_changes": ["Sn6–O10"], "free_energy_at_25_C_kJ_per_mol": {"ωB97M-V": -32.5, "PBE0-D3(BJ)": -22.0, "r²SCAN-D4": -43.8, "LC-ωPBE-D3(BJ)": -29.2, "ωB97M-V in C-PCM": -43.6}, "energy_without_thermal_terms_by_ωB97M-V_kJ_per_mol": -111.9, "centre": "Sn6", "centre's_charge": 1.83, "centre's_neighbours": [{"atoms": "Sn6–O5", "group": "O(Sn), which leaves", "length_ang": 2.02, "bond_order": 0.61, "charge": -1.04, "hydrogen_bonds_accepted": 0}, {"atoms": "Sn6–C7", "group": "CH₃", "length_ang": 2.13, "bond_order": 0.82, "charge": -0.88, "angle_from_the_leaving_atom": 104}, {"atoms": "Sn6–O8", "group": "OH", "length_ang": 2.052, "bond_order": 0.56, "charge": -0.9, "hydrogen_bonds_accepted": 1, "angle_from_the_leaving_atom": 93}, {"atoms": "Sn6–O9", "group": "OH₂", "length_ang": 2.32, "bond_order": 0.28, "charge": -0.73, "hydrogen_bonds_accepted": 0, "angle_from_the_leaving_atom": 166}, {"atoms": "Sn6–O10", "group": "O(P)", "length_ang": 2.625, "bond_order": 0.14, "charge": -1.03, "hydrogen_bonds_accepted": 1, "angle_from_the_leaving_atom": 88}, {"atoms": "Sn6–O14", "group": "O(P)", "length_ang": 2.098, "bond_order": 0.47, "charge": -1.03, "hydrogen_bonds_accepted": 0, "angle_from_the_leaving_atom": 91}]}, {"from": "an intermediate with the bond whole, and a new group other than water on the metal", "to": "intermediate 3", "point": "saddle 5", "what": "Between the two ends of its descents, H36 moves from O16 to O5.", "unstable_mode_per_cm": "340i", "that_mode_mostly_changes": ["O5–H36", "O16–H36"], "free_energy_at_25_C_kJ_per_mol": {"ωB97M-V": -22.2, "PBE0-D3(BJ)": -24.0, "r²SCAN-D4": -34.7, "LC-ωPBE-D3(BJ)": -26.0, "ωB97M-V in C-PCM": -18.6}, "energy_without_thermal_terms_by_ωB97M-V_kJ_per_mol": -87.7, "centre": "Sn6", "centre's_charge": 1.84, "centre's_neighbours": [{"atoms": "Sn6–O5", "group": "O(Sn), which leaves", "length_ang": 2.004, "bond_order": 0.63, "charge": -0.94, "hydrogen_bonds_accepted": 1}, {"atoms": "Sn6–C7", "group": "CH₃", "length_ang": 2.122, "bond_order": 0.87, "charge": -0.84, "angle_from_the_leaving_atom": 125}, {"atoms": "Sn6–O8", "group": "OH", "length_ang": 2.047, "bond_order": 0.58, "charge": -0.9, "hydrogen_bonds_accepted": 1, "angle_from_the_leaving_atom": 96}, {"atoms": "Sn6–O10", "group": "O(P)", "length_ang": 2.363, "bond_order": 0.25, "charge": -1.06, "hydrogen_bonds_accepted": 0, "angle_from_the_leaving_atom": 86}, {"atoms": "Sn6–O14", "group": "O(P)", "length_ang": 2.088, "bond_order": 0.49, "charge": -0.99, "hydrogen_bonds_accepted": 1, "angle_from_the_leaving_atom": 102}], "other_changing_bonds": [{"atoms": "O5–H36", "length_ang": 1.283, "bond_order": 0.35}, {"atoms": "O16–H36", "length_ang": 1.145, "bond_order": 0.48}]}], "net_reaction": {"about": "That bond's reaction with the neutral reagent, between separate molecules in the continuum with no explicit water, each at 1 mol/L but for water, which is pure. Against eight measured equilibria, ωB97M-V's net reactions are 28 kJ/mol (109%) too favourable for the four in which HF replaces a borate's OH, and 6 (47%) off on average for the rest.", "smiles": "O=P(O)(O)O + [CH3][Sn]([OH])([OH])[O][Sn]([CH3])([OH])[OH] >> [CH3][Sn]([OH])([OH])[OH] + [CH3][Sn]([OH])([OH])[O]P(=O)(O)O", "free_energy_at_25_C_kJ_per_mol": {"ωB97M-V": -28.2, "PBE0-D3(BJ)": -31.0, "r²SCAN-D4": -27.5, "LC-ωPBE-D3(BJ)": -30.4, "CCSD(T)": -24.6, "ωB97M-V in C-PCM": -17.8}, "energy_without_thermal_terms_by_ωB97M-V_kJ_per_mol": -21.7}, "other_saddles_or_held_points": {"about": "These are the structures' own B3LYP-D4 energies, with no thermal terms, above the reactants' complex. None is on the paths above.", "list": [{"between": ["the reactants' complex", "an intermediate with the bond whole, and a new group other than water on the metal"], "is_a_saddle": false, "energy_kJ_per_mol": 31.0, "changing_bonds_ang": ["Sn–O 3.65"]}, {"between": ["intermediate 1", "an intermediate with the bond whole, and a new group other than water on the metal"], "is_a_saddle": true, "energy_kJ_per_mol": 31.3, "changing_bonds_ang": ["O–H 1.23", "O–H 1.56", "O–H 1.02", "O–H 1.19"]}]}, "starts_in_the_search": 10169, "doubts": ["Some of these results are doubtful; see the notes after them."], "series": ["Sn(OH)–OSn(OH)₂CH₃, with OH or CH₃ on the centre, in which what changes is the number of CH₃ groups on the centre", "Sn(CH₃)(OH)₂–OSn(OH)₂CH₃ with each etchant"], "structures_ang": {"the separate cluster": ["C 0.478 3.279 -1.339", "Sn 0.606 1.478 -0.224", "O 2.333 0.437 -0.178", "O 0.247 1.536 1.766", "O -0.559 -0.029 -0.794", "Sn -0.592 -1.748 0.231", "C -1.932 -3.265 -0.394", "O 1.352 -2.274 0.199", "O -0.909 -1.100 2.112", "H 0.717 3.039 -2.384", "H 1.204 3.986 -0.918", "H -0.548 3.657 -1.242", "H 3.039 0.895 0.306", "H -0.329 2.275 2.018", "H -1.854 -4.095 0.322", "H -2.945 -2.843 -0.394", "H -1.639 -3.589 -1.401", "H 1.882 -1.450 0.131", "H -0.551 -0.188 2.183"], "the reactants' complex": ["C 2.903 2.536 -0.630", "Sn 1.201 1.333 -0.253", "O 0.077 2.996 0.808", "O -0.349 1.226 -1.550", "O 0.871 0.235 1.349", "Sn -0.849 -0.246 2.230", "C -0.929 -0.956 4.230", "O -1.489 1.749 2.378", "O -2.306 -0.551 0.852", "O -1.118 -3.433 -2.962", "P -0.969 -2.301 -2.005", "O -2.319 -2.144 -1.178", "O -0.820 -0.953 -2.861", "O 0.195 -2.365 -1.018", "O 1.788 -0.474 -3.905", "O -0.238 -2.376 1.548", "O 1.971 -0.486 -1.225", "H 2.549 3.506 -1.002", "H 3.526 2.026 -1.376", "H 3.443 2.659 0.318", "H -0.397 3.619 0.234", "H -1.125 1.719 -1.241", "H 0.079 -1.289 4.511", "H -1.266 -0.136 4.876", "H -1.635 -1.797 4.264", "H -0.899 -3.059 1.747", "H -2.818 0.260 0.705", "H -2.280 -1.506 -0.388", "H 1.806 0.393 -4.338", "H 1.315 -1.252 -1.112", "H 0.836 -0.677 -3.783", "H -0.609 2.590 1.464", "H -0.678 -0.111 -2.312", "H -0.083 -2.417 0.550", "H -1.442 2.073 3.291", "H 2.059 -0.394 -2.215"], "saddle 1": ["C 1.234 -0.548 3.917", "Sn 1.259 -0.284 1.791", "O -1.068 -0.487 1.862", "O 0.871 1.969 2.074", "O 0.854 0.337 -0.179", "Sn -0.762 1.295 -1.202", "C 0.114 1.871 -3.043", "O -2.066 -0.068 -0.542", "O -0.897 2.627 0.313", "O 0.655 -3.429 -1.068", "P -0.139 -2.520 -2.100", "O -1.598 -2.433 -1.728", "O 0.028 -3.335 -3.479", "O 0.576 -1.207 -2.294", "O 1.248 -2.247 1.104", "O -2.775 2.286 -2.032", "O 3.212 0.111 1.306", "H 1.063 -1.612 4.127", "H 0.426 0.061 4.345", "H 2.207 -0.231 4.318", "H -1.487 0.142 2.471", "H 0.558 2.185 2.968", "H -0.055 2.949 -3.157", "H -0.380 1.305 -3.842", "H 1.184 1.635 -2.989", "H 0.176 2.332 1.433", "H 1.015 -2.850 1.827", "H -0.959 3.545 0.008", "H 0.885 -2.938 -0.189", "H 1.045 -0.383 -0.835", "H -3.521 2.233 -1.411", "H -1.526 -0.363 0.973", "H -0.519 -4.136 -3.533", "H -2.705 3.225 -2.275", "H -1.941 -0.946 -1.000", "H 3.788 -0.092 2.060"], "intermediate 1": ["C -2.353 2.818 1.457", "Sn -1.193 1.264 0.567", "O 0.257 2.868 -0.248", "O 0.263 0.740 1.953", "O -0.080 0.103 -0.778", "Sn 0.753 -1.875 -0.835", "C 1.329 -3.921 -0.644", "O 0.675 -1.701 -2.868", "O -2.338 -0.439 0.823", "O 2.606 -0.934 -0.553", "P 3.062 0.557 -0.408", "O 4.530 0.705 -0.661", "O 2.814 0.954 1.134", "O 2.143 1.439 -1.267", "O 0.647 -1.760 1.459", "O -1.449 -2.304 -0.650", "O -2.313 1.632 -1.459", "H -2.488 3.621 0.721", "H -1.805 3.185 2.335", "H -3.321 2.393 1.754", "H 1.106 2.450 -0.611", "H 0.090 1.066 2.850", "H 0.637 -4.417 0.048", "H 1.283 -4.391 -1.636", "H 2.354 -3.954 -0.251", "H 0.525 3.493 0.445", "H -1.630 -3.170 -0.249", "H -3.287 -0.247 0.782", "H 1.861 0.909 1.431", "H -2.421 2.569 -1.698", "H -0.071 -2.301 1.826", "H 0.490 -0.817 1.788", "H -1.902 -1.597 -0.052", "H -1.856 1.217 -2.211", "H 0.415 -0.810 -3.148", "H 0.666 0.656 -1.145"], "held point 1": ["C 2.679 -3.571 -0.616", "Sn 1.592 -1.757 -0.408", "O 2.227 -0.291 -1.653", "O 1.728 -0.969 1.421", "O -0.323 -1.768 -1.004", "Sn -1.866 0.624 1.276", "C -3.148 -1.032 0.915", "O -2.310 2.269 2.323", "O -0.493 -0.066 2.639", "O 1.352 3.071 0.415", "P 0.274 2.410 -0.529", "O -0.792 3.404 -0.848", "O -0.213 1.116 0.165", "O 1.003 1.943 -1.844", "O -2.894 1.675 -0.568", "O -1.988 -0.088 -2.406", "O 3.026 1.389 1.458", "H 2.211 -4.324 0.033", "H 2.633 -3.875 -1.670", "H 3.715 -3.377 -0.307", "H 3.190 -0.165 -1.625", "H 0.862 -0.676 1.828", "H -4.157 -0.746 1.240", "H -2.772 -1.884 1.494", "H -3.134 -1.246 -0.161", "H -2.980 2.807 1.870", "H -0.879 -0.734 3.227", "H 2.028 2.418 0.811", "H -0.686 -2.668 -1.038", "H -1.353 -0.659 -1.905", "H -2.338 2.473 -0.753", "H -2.670 1.054 -1.318", "H 1.510 1.056 -1.763", "H -1.437 0.395 -3.040", "H 2.586 0.493 1.434", "H 3.820 1.298 0.909"], "the products' complex": ["C 3.611 -2.976 0.235", "Sn 2.022 -1.655 -0.254", "O 2.140 -1.305 -2.302", "O 2.198 0.340 0.034", "O 0.125 -2.372 -0.399", "Sn -1.504 1.289 0.783", "C -3.232 1.352 2.027", "O -1.860 -1.041 0.719", "O 0.167 0.744 1.876", "O 1.276 1.925 -1.772", "P -0.102 1.293 -2.221", "O -0.995 2.308 -2.850", "O -0.710 0.593 -0.983", "O 0.244 0.139 -3.237", "O -3.052 2.051 -1.000", "O -0.729 3.176 0.641", "O 1.349 -1.566 1.987", "H 3.198 -3.788 0.849", "H 4.038 -3.366 -0.697", "H 4.362 -2.408 0.801", "H 2.300 -2.118 -2.805", "H 1.573 0.627 0.743", "H -3.531 2.404 2.131", "H -2.960 0.926 3.003", "H -4.028 0.764 1.554", "H 0.792 -0.732 2.093", "H 0.366 1.387 2.575", "H 1.742 1.322 -1.086", "H -1.091 -1.550 0.315", "H -2.477 2.289 -1.768", "H -3.534 2.860 -0.764", "H -0.121 -2.457 -1.335", "H 1.001 -0.484 -2.906", "H -1.340 3.770 0.180", "H -2.021 -1.433 1.591", "H 0.784 -2.312 2.243"], "saddle 2": ["C 1.575 -1.892 2.703", "Sn 0.699 -0.282 1.643", "O -1.324 -1.209 1.706", "O -0.100 1.460 2.242", "O 0.686 -0.190 -0.352", "Sn -0.246 1.211 -1.450", "C 0.474 1.366 -3.436", "O -2.223 0.981 -1.139", "O 0.070 2.847 -0.310", "O -1.788 -2.855 -0.250", "P -1.184 -2.586 -1.607", "O -1.383 -3.870 -2.553", "O 0.409 -2.505 -1.484", "O -1.703 -1.400 -2.368", "O 2.732 2.975 0.104", "O -2.851 0.947 1.451", "O 2.612 0.921 1.723", "H 2.666 -1.815 2.622", "H 1.203 -2.818 2.246", "H 1.247 -1.817 3.748", "H -2.036 -0.512 1.648", "H -1.076 1.421 2.230", "H 1.444 1.878 -3.402", "H -0.258 1.942 -4.017", "H 0.576 0.346 -3.829", "H -3.806 0.995 1.606", "H -1.217 -4.719 -2.109", "H -0.081 2.594 0.627", "H 2.971 3.799 0.554", "H 3.416 0.390 1.596", "H 1.763 3.057 -0.108", "H -1.499 -1.858 0.943", "H 0.656 -1.632 -1.035", "H -2.713 1.018 0.464", "H -2.403 0.090 -1.517", "H 2.691 1.721 1.107"], "intermediate 2": ["C 1.705 2.990 -1.440", "Sn 0.379 1.358 -1.206", "O 1.973 0.126 2.179", "O -0.598 0.484 -2.741", "O -0.087 0.645 0.587", "Sn -1.616 -0.527 1.106", "C -2.397 -0.774 3.063", "O -1.515 2.588 -0.897", "O -2.967 0.722 0.136", "O -1.353 -4.183 -1.383", "P -0.918 -2.757 -1.266", "O -1.887 -1.964 -0.298", "O -1.108 -2.075 -2.699", "O 0.523 -2.525 -0.804", "O 0.169 -1.979 1.758", "O 3.797 -0.050 0.172", "O 1.750 -0.324 -1.486", "H 2.706 2.589 -1.643", "H 1.689 3.566 -0.506", "H 1.344 3.597 -2.281", "H 2.036 0.711 2.949", "H -1.427 0.944 -2.950", "H -1.627 -0.439 3.771", "H -3.308 -0.169 3.151", "H -2.613 -1.841 3.201", "H 3.255 0.014 0.999", "H -3.701 0.980 0.715", "H -2.206 1.944 -0.504", "H 0.893 -1.420 2.117", "H 2.567 -0.255 -0.904", "H 0.491 -2.285 0.863", "H 1.224 0.475 1.618", "H -0.899 -1.089 -2.713", "H 4.331 -0.852 0.274", "H -1.904 2.975 -1.699", "H 1.296 -1.200 -1.238"], "saddle 3": ["C -2.797 0.240 -2.768", "Sn -1.964 -0.065 -0.839", "O -2.857 1.392 0.343", "O -0.600 -1.717 -1.814", "O -0.142 0.761 -0.485", "Sn 0.838 1.132 1.246", "C 2.095 2.827 1.464", "O 0.150 -0.114 2.665", "O -1.032 2.354 1.838", "O 2.944 -0.939 -1.508", "P 2.725 -1.422 -0.078", "O 3.849 -2.228 0.501", "O 1.387 -2.337 -0.166", "O 2.363 -0.237 0.868", "O 0.258 -2.739 2.164", "O 1.384 0.793 -2.358", "O -2.429 -1.463 0.519", "H -3.686 0.874 -2.667", "H -2.029 0.734 -3.379", "H -3.053 -0.740 -3.192", "H -3.635 1.060 0.818", "H -1.067 -2.535 -2.047", "H 2.820 2.599 2.256", "H 1.483 3.699 1.726", "H 2.607 2.974 0.504", "H 2.073 0.044 -2.049", "H -1.835 2.032 1.285", "H -0.933 3.304 1.660", "H 0.159 -1.983 -1.222", "H -2.006 -2.312 0.313", "H 0.863 -3.137 2.808", "H 0.189 -1.780 2.423", "H 0.937 0.462 -3.154", "H 0.983 -2.556 0.733", "H -0.656 0.229 3.081", "H 0.613 0.794 -1.488"], "intermediate 3": ["C 2.044 2.742 3.073", "Sn 0.899 1.934 1.483", "O 2.008 2.318 -0.239", "O -0.730 2.740 0.659", "O 0.897 -0.081 1.003", "Sn -0.714 -1.188 0.025", "C 0.065 -3.115 0.481", "O -1.930 -0.607 1.565", "O -2.528 -1.987 -1.039", "O -1.167 0.563 -1.082", "P -0.202 0.385 -2.327", "O -0.920 0.376 -3.643", "O 0.833 1.567 -2.350", "O 0.486 -0.953 -1.928", "O -0.564 1.017 3.068", "O -3.143 -1.085 -3.406", "O 2.916 -0.817 -0.647", "H 2.521 1.902 3.595", "H 2.795 3.419 2.647", "H 1.360 3.277 3.744", "H 2.904 1.949 -0.197", "H -1.030 2.115 -0.036", "H -0.069 -3.280 1.558", "H 1.129 -3.116 0.214", "H -0.488 -3.864 -0.102", "H -2.333 -0.537 -3.598", "H -2.771 -1.656 -1.969", "H -2.555 -2.958 -1.075", "H 1.323 1.822 -1.469", "H 3.253 -1.711 -0.486", "H -1.120 1.687 3.498", "H -1.193 0.399 2.569", "H -3.142 -1.793 -4.069", "H 2.182 -0.932 -1.295", "H -2.755 -0.209 1.245", "H 1.739 -0.323 0.528"], "saddle 4": ["C 0.158 4.008 1.550", "Sn 0.487 1.988 0.985", "O 2.224 1.949 -0.141", "O -0.565 2.087 -0.975", "O 0.555 0.040 1.207", "Sn -0.357 -1.529 0.321", "C -0.236 -3.094 1.760", "O -2.208 -0.645 0.374", "O -1.432 -2.968 -1.148", "O -0.244 -0.215 -1.949", "P 1.140 -0.853 -2.180", "O 1.326 -1.574 -3.487", "O 2.272 0.253 -2.085", "O 1.286 -1.826 -0.950", "O -1.768 1.573 1.740", "O -0.005 -3.898 -3.186", "O 1.815 1.819 2.974", "H -0.597 4.424 0.870", "H -0.198 4.026 2.588", "H 1.111 4.545 1.453", "H 2.223 0.909 -1.299", "H -0.459 1.180 -1.451", "H -1.256 -3.371 2.061", "H 0.336 -2.736 2.626", "H 0.268 -3.952 1.295", "H 1.838 0.902 3.296", "H -2.234 -2.581 -1.534", "H -0.905 -3.338 -1.922", "H -1.519 2.252 -0.898", "H 1.518 2.356 3.729", "H -2.059 0.753 1.234", "H -2.403 2.274 1.519", "H -0.551 -4.083 -3.966", "H 2.458 2.825 -0.486", "H -2.528 -0.424 -0.515", "H 0.511 -3.076 -3.410"], "saddle 5": ["C -1.533 2.944 0.224", "Sn 0.383 2.032 0.245", "O 1.683 2.421 1.728", "O 1.523 1.443 -1.321", "O 0.124 0.072 0.851", "Sn -1.384 -1.117 0.279", "C -3.430 -0.798 0.745", "O -0.771 -2.757 1.339", "O 1.196 4.244 -0.359", "O -1.564 0.299 -1.606", "P -0.929 -0.747 -2.542", "O -1.696 -1.203 -3.735", "O 0.490 -0.217 -3.022", "O -0.654 -1.933 -1.499", "O 1.426 -2.828 2.831", "O 2.231 -1.121 1.022", "O 2.013 -2.544 -1.172", "H -2.263 2.192 0.547", "H -1.501 3.794 0.918", "H -1.741 3.280 -0.800", "H 1.850 1.616 2.243", "H 1.909 2.197 -1.794", "H -4.021 -1.248 -0.063", "H -3.593 0.286 0.791", "H -3.644 -1.278 1.708", "H 2.250 -1.662 0.169", "H 0.845 4.585 -1.199", "H 2.162 4.320 -0.434", "H 0.924 0.416 -2.357", "H 1.058 -2.373 -1.356", "H 1.817 -3.714 2.774", "H 0.565 -2.882 2.326", "H 2.073 -1.793 1.759", "H 2.485 -2.173 -1.933", "H -1.531 -3.211 1.736", "H 1.246 -0.542 0.957"]}, "notes_on_the_results": {"doubts": ["By ωB97M-V, the way into intermediate 3 is within 4 kJ/mol of the highest top still to be crossed, so it's uncertain whether that minimum is reached. With it the barrier is 34 kJ/mol.", "The highest point of the climb is held point 1, and no saddle, so the barrier is only a rough one."]}, "run_times": ["search by a learned potential (OrbMol-v2) plus a model of solvation (36 atoms): 697 s on 32 vCPUs (AMD EPYC).", "convergence of saddles, with the descents to their ends, by B3LYP-D4 in C-PCM water, in PySCF, 17 runs (36 atoms): 417 to 3,418 s each on 16 vCPUs (AMD EPYC, Intel Xeon).", "relaxation of the lowest candidates by B3LYP-D4 in C-PCM water, in PySCF, 14 runs (36 atoms): 90 to 1,417 s each on 16 vCPUs (AMD EPYC, Intel Xeon).", "search by a learned potential (OrbMol-v2) plus a model of solvation, 7 runs (11 to 36 atoms): 76 to 3,103 s each on 16 vCPUs (AMD EPYC, Intel Xeon).", "vibrations by B3LYP-D4 in C-PCM water, in PySCF, 26 runs (36 atoms): 816 to 1,340 s each on 32 vCPUs (AMD EPYC, Intel Xeon).", "def2-TZVPD single points in PySCF, in four functionals in SMD water, and in ωB97M-V also in C-PCM and a vacuum, 24 runs (36 atoms): 808 to 2,075 s each on 16 vCPUs (AMD EPYC, Intel Xeon).", "relaxation of the lowest candidates by B3LYP-D4 in C-PCM water, in PySCF, 2 runs (16 to 19 atoms): 215 to 281 s each on 8 vCPUs (AMD EPYC).", "vibrations by B3LYP-D4 in C-PCM water, in PySCF, 4 runs (16 to 19 atoms): 212 to 412 s each on 16 vCPUs (AMD EPYC, Intel Xeon).", "relaxation of the lowest candidates by B3LYP-D4 in C-PCM water, in PySCF, 4 runs (8 to 17 atoms): 66 to 276 s each on 4 vCPUs (AMD EPYC, Intel Xeon).", "def2-TZVPD single points in PySCF, in four functionals in SMD water, and in ωB97M-V also in C-PCM and a vacuum, 6 runs (8 to 19 atoms): 126 to 623 s each on 4 vCPUs (AMD EPYC, Intel Xeon).", "search by a learned potential (OrbMol-v2) plus a model of solvation (8 atoms): 161 s on 4 vCPUs (AMD EPYC).", "vibrations by B3LYP-D4 in C-PCM water, in PySCF, 2 runs (8 to 11 atoms): 79 to 174 s each on 4 vCPUs (AMD EPYC, Intel Xeon)."]}